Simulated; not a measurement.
{"formula": "AuSnIrS3", "space_group": "Cmcm", "property": "Mössbauer parameters", "of": {"nucleus": "197Au"}, "method": {"name": "r²SCAN", "program": "dft", "known_error": "Those of linear gold(I) were 11 to 38% too small, and those of square-planar gold(III) up to 1.9 mm/s off, most of all where the measured one is near zero."}, "notes": ["Spin–orbit coupling is left out, which can move the gradients at and beside Au, Sn and Ir. In our tests it moved some heavy elements' by next to nothing, and Bi's in Bi₂Se₃ by over half."], "structure": {"cell": {"a": 3.599, "b": 15.269, "c": 8.995}, "sites": [["Au", "4c", 0, 0.302, 0.25], ["Sn", "4c", 0, 0.6681, 0.25], ["Ir", "4a", 0, 0, 0], ["S", "4c", 0, 0.045, 0.25], ["S", "8f", 0, 0.3985, 0.0276]], "relaxed_in": "r²SCAN", "starting_structure": "a calculated one from the Open Quantum Materials Database"}, "values": {"sites": {"Au": {"isomer_shift_mm_per_s": null, "quadrupole_splitting_mm_per_s": 3.65, "Vzz_1e21_V_per_m2": 32.6, "asymmetry": 0.58, "Vzz_axis": "along a"}}}, "ground_state": {"method": "r²SCAN", "program": "dft", "energy_above_hull_meV_per_atom": 84, "magnetic_order": "none"}, "notes_on_the_results": {"notes": ["The parameters are for atoms at rest. Velocities are for the γ ray of 77.3 keV. The splitting has the sign of eQVzz, for the ground level's tabulated quadrupole moment Q of +547 mb (Stone, IAEA, INDC(NDS)-0833, 2021).", "At Au the isomer shift comes out as +0.92 mm/s.", "By Löwdin's projections in the DFT code, Au's d orbitals hold 9.69 electrons, and dxy + dx²−y² − (dxz + dyz)/2 − dz² is −0.01, with z along the axis of Vzz. These counts move charge from anions to cations, so they compare only between sites with like neighbours, and to about 0.03 electron. A positive imbalance makes Vzz more positive, but uneven p orbitals, which aren't counted, often outweigh it.", "The isomer shift is against a source in Pt, from the density at the nucleus by a straight line that is fitted to the measured shifts of 12 sites. It misses those by nearly a fifth of their range, so the shift isn't given as a value."]}, "run_times": {"this_property": ["r²SCAN single point with electric field gradients (12 atoms, 900 k-points): 2.0 min on 4 vCPUs (Intel Xeon).", "r²SCAN single point with electric field gradients on a coarser k-mesh as a check (12 atoms, 432 k-points): 23 s on 4 vCPUs (Intel Xeon).", "r²SCAN single point (12 atoms, 432 k-points): 16 s on 16 vCPUs (AMD EPYC).", "Together these used 14 vCPU-minutes."]}}